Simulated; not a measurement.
{"material": "amorphous Al₈₀La₂₀ oxide", "nominal_atomic_percent": {"Al": 32.0, "La": 8.0, "O": 60.0}, "how_its_cells_were_made": "The learned potential PET-MAD-S 1.6 cooled 6 melts of about 100 atoms (starting temperature 3300 to 3700 K) at 72 to 81 K/ps, with its pressure corrected to DFT's, to 45% of their starting temperature, and then to 300 K in a few ps. VASP, in r²SCAN+rVV10 without spin, then relaxed each glass's atoms and volume at 0 K. Springs kept the hot anions from pairing. So fast a quench leaves more disorder than a real glass has, and the composition may really crystallise or unmix.", "cell": "Number 5 of 6. One cell's values scatter about the glass's.", "atoms_in_the_cell": {"Al": 32, "La": 8, "O": 60}, "structure": {"method": "A learned potential's quench, last relaxed in r²SCAN+rVV10 by our DFT code.", "cubic_cell_side_angstrom": 10.656, "positions_angstrom": {"Al": [[8.71, 0.49, 6.02], [4.25, 7.85, 1.47], [5.78, 8.27, 8.89], [6.22, 4.38, 4.95], [10.06, 2.03, 3.29], [2.04, 9.98, 8.19], [1.99, 4.06, 4.0], [10.06, 3.52, 9.85], [10.49, 1.31, 8.24], [8.18, 6.74, 8.21], [7.32, 6.79, 2.57], [5.11, 6.94, 4.31], [8.28, 3.89, 7.39], [3.62, 4.77, 6.43], [3.12, 7.54, 9.54], [6.13, 1.7, 5.09], [8.7, 4.14, 1.35], [1.88, 1.06, 2.42], [5.26, 2.85, 7.7], [8.34, 6.08, 5.25], [0.03, 6.5, 4.29], [9.67, 9.42, 8.92], [1.62, 8.31, 0.82], [0.31, 0.25, 0.38], [7.37, 9.58, 0.7], [2.33, 8.57, 3.77], [7.03, 8.71, 6.1], [6.96, 1.97, 2.42], [3.13, 7.84, 6.7], [4.53, 10.51, 7.25], [4.23, 3.16, 2.06], [5.53, 9.98, 3.82]], "La": [[5.85, 4.76, 10.31], [9.63, 9.41, 3.32], [7.54, 1.45, 9.42], [2.62, 1.24, 5.38], [4.44, 0.33, 0.47], [2.71, 2.47, 9.18], [0.58, 6.09, 7.94], [1.88, 5.14, 1.1]], "O": [[6.31, 3.0, 3.82], [1.16, 2.52, 3.44], [6.78, 3.61, 8.24], [1.52, 6.95, 10.32], [5.36, 3.15, 5.96], [4.31, 7.64, 8.17], [9.52, 7.81, 8.43], [1.93, 8.17, 8.13], [6.78, 0.59, 3.64], [6.79, 6.89, 9.19], [2.01, 0.84, 0.65], [7.3, 1.42, 6.41], [9.76, 1.09, 4.74], [6.02, 8.49, 4.69], [6.84, 5.96, 4.15], [4.05, 1.57, 7.23], [5.84, 2.97, 1.38], [5.95, 9.2, 10.36], [2.51, 7.63, 2.23], [3.6, 1.61, 2.65], [8.98, 5.2, 8.36], [0.72, 8.1, 4.31], [4.06, 4.16, 8.07], [9.5, 2.74, 7.94], [3.03, 9.7, 6.57], [0.9, 5.28, 3.45], [5.3, 1.95, 9.37], [3.61, 10.45, 8.89], [3.54, 7.83, 4.84], [8.64, 2.81, 2.56], [4.67, 9.46, 2.37], [4.19, 6.58, 0.06], [4.84, 5.53, 5.39], [4.91, 0.3, 5.25], [3.19, 8.85, 0.17], [7.61, 5.49, 1.42], [10.06, 5.99, 5.84], [8.41, 9.53, 5.47], [7.74, 8.49, 2.01], [0.61, 10.05, 9.36], [0.25, 9.23, 1.19], [2.48, 3.66, 5.61], [3.5, 3.57, 0.45], [2.55, 6.15, 6.69], [8.3, 3.38, 10.44], [6.08, 9.45, 7.48], [10.43, 1.69, 9.99], [8.68, 9.96, 10.23], [7.01, 0.65, 1.07], [5.37, 6.94, 2.51], [1.38, 0.99, 7.51], [1.99, 10.31, 3.56], [9.03, 6.88, 3.67], [10.36, 4.31, 0.83], [7.59, 7.12, 6.56], [3.37, 4.37, 2.97], [7.85, 4.43, 5.79], [10.55, 0.84, 2.08], [0.99, 4.09, 9.22], [9.34, 0.08, 7.69]]}}, "density": {"method": "The volume that VASP's r²SCAN+rVV10 gave after the learned potential's quench.", "known_error": "It was 4% from the measured density (root mean square) in 45 oxide glasses and dense films.", "g_per_cm3": 4.03}, "thermal_conductivity": {"method": "Calculated by the harmonic theory of Allen and Feldman, in r²SCAN+rVV10 without spin, by our plane-wave PAW DFT code. That relaxed the cell's atoms again at its volume, to 0.003 eV/Å, and found its force constants by perturbation theory, at 500 eV and Γ. They were interpolated to 4×4×4 wavevectors, with the long-ranged forces of the Born charges. A mode's diffusivity sums its couplings to the others by the heat flux, and we gave that sum's delta function a Gaussian's standard deviation of 1.4 meV, which is four spacings of the lower half of the modes. The modes have Bose–Einstein statistics, and the structure is frozen at every temperature. Anharmonicity, the long free paths of sound waves, any electrons' heat and a film's interfaces are left out.", "known_error": "It usually reads low, and it failed its check on films. For about 55 bulk oxide glasses at room temperature, it gave a median 0.8 of the measured value, and 0.65 to 1.1 for eight in ten. About a quarter of those were measured as diffusivities, which we multiplied by our own heat capacities. For 19 oxide and nitride films the median was 0.8 too, but that range was 0.5 to 1.6, and it predicted the changes between one laboratory's films no better than assuming none. In–Zn and In–Ga–Zn oxides read 0.45 to 0.75, and no oxide of Hf or Zr could be checked. Other temperatures are nearly unchecked, and the cold values can be much lower still, as Si₃N₄'s was at 100 K.", "at_300_k_w_per_m_k": 1.08, "along_x_y_and_z_at_300_k_w_per_m_k": [1.05, 1.12, 1.06], "by_temperature_w_per_m_k": {"100 K": 0.428, "150 K": 0.663, "200 K": 0.845, "250 K": 0.98, "300 K": 1.08, "400 K": 1.21, "500 K": 1.28, "600 K": 1.32}}, "dielectric_response": {"method": "Perturbation theory in r²SCAN+rVV10 by our DFT code, on a shifted 2×2×2 mesh, with the ions' part from the harmonic modes at Γ. One soft mode can dominate that part in a cell.", "known_error": "These weren't themselves checked against measurements. In 356 oxide cells both constants were a median 2% above those of a method in VASP, whose static constant erred by about 25% against measured oxides. That one was 1.6 to 1.8 times too high for five of nine films with much La or Zr, and only 0.4 to 0.6 of the four highest measured constants, those of Nb₂O₅, SrTa₂O₆, LaLuO₃ and a bismuth borate.", "electronic_dielectric_constant": 3.14, "static_dielectric_constant": 11.2, "mean_born_charges_e": {"Al": 2.74, "La": 3.93, "O": -1.98}}, "run_times": ["r²SCAN+rVV10 relaxation, perturbation theory with a field and Allen–Feldman sums in our DFT code (100 atoms): 496 s on 16 vCPUs (AMD EPYC)."]}